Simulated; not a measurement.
{"formula": "AgNpTiS4", "space_group": "Imma", "property": "magnetic ground state among collinear orders", "method": {"name": "r²SCAN", "program": "dft", "known_error": "On compounds of Ce, Yb and the actinides in our tests, it told rightly whether a magnet has a net moment or is an antiferromagnet in 29 of 41, and gave moments to 30 of 43 that have no magnetic order."}, "notes": ["The moments are spins alone, and a site's is that within a sphere whose radius is about 0.4 of its atom's shortest bond.", "A label such as S1 counts that element's sites, in the structure's order.", "The values with spin–orbit coupling rest on a further run, with no atom moved and the spins started along c. All the others leave it out. A small change in an actinide's spin doesn't show that the coupling matters little.", "The polarisation is averaged over about 0.1 eV.", "A partly filled 5f shell has several states in r²SCAN, and a calculation can end in one that is up to 0.1 eV per atom above the lowest, with another gap and another ranking of the magnetic orders.", "The moments on neptunium are the spins alone, without the orbital moment, which opposes the spin and is usually as large or larger. The real moments on neptunium, and their order, may be quite different, or they may vanish.", "Without a U, r²SCAN can turn an insulating sulfide or selenide with moments into a metal, as r²SCAN did GaV₄S₈ in our tests, though most such metals had no gap in HSE06 either.", "r²SCAN can give a metal moments that are too large, or that the real one lacks, and can choose the wrong order."], "caution": "Some of these results are doubtful; see the notes after them.", "values": {"magnetic_order": "ferromagnetic", "kind_of_order_is_decided_in_this_method": false, "net_moment_μB_per_formula_unit": 4.0, "magnetisation_T": 0.3, "site_moments_μB": {"Np": 3.34, "Ti": 0.35, "S1": -0.03, "S2": -0.05}, "spin_polarisation_at_fermi_level_percent": 99, "whole_band_gap_of_the_insulating_spin_eV": 1.14, "with_spin_orbit": {"sizes_of_spin_moments_μB": {"Np": 3.11, "Ti": 0.43}, "net_spin_moment_μB_per_formula_unit": 3.87}, "without_it_on_the_same_k_points": {"sizes_of_spin_moments_μB": {"Np": 3.35, "Ti": 0.34}, "net_spin_moment_μB_per_formula_unit": 4.0}, "list_of_orders": [{"order": "parallel spins", "energy_meV_per_magnetic_atom": 0}, {"order": "spins opposed in none of the Np–Np pairs at 4.02 Å, 1/4 at 6.49 Å and half at 7.26 Å", "energy_meV_per_magnetic_atom": 9.4}, {"order": "spins opposed in none of the Np–Np pairs at 4.02 Å, half at 6.49 Å and all at 7.26 Å", "energy_meV_per_magnetic_atom": 15.0}, {"order": "spins opposed in none of the Np–Np pairs at 4.02 Å, all at 6.49 Å and none at 7.26 Å", "energy_meV_per_magnetic_atom": 22}, {"order": "spins opposed in all of the Np–Np pairs at 4.02 Å, all at 6.49 Å and none at 7.26 Å", "energy_meV_per_magnetic_atom": 43}]}, "structure": {"cell": {"a": 7.263, "b": 8.035, "c": 10.756}, "sites": [["Ag", "4e", 0, 0.25, 0.6482], ["Np", "4a", 0, 0, 0], ["Ti", "4c", 0.25, 0.25, 0.25], ["S", "8h", 0, 0.0383, 0.2533], ["S", "8i", 0.2507, 0.25, 0.0223]], "relaxed_in": "r²SCAN", "starting_structure": "a calculated one from the Alexandria database"}, "ground_state": {"method": "r²SCAN", "program": "dft", "energy_above_hull_meV_per_atom": 32}, "notes_on_the_results": {"notes": ["By their coarse meshes of k-points, the list's energies can be several meV off.", "The magnetic order is undecided, since the lowest states are too close to rank with confidence. One of them has opposed spins and no net moment, and the values are for another.", "This is the lowest state found from ten collinear starts. The list's distances and energies, per Np, are from rougher runs with fewer k-points, on the structure relaxed from parallel spins. With the two compared states relaxed and with the full k-points, the best other state lies 3.1 meV per Np higher. The list leaves out further states, from +36 up.", "It is a half-metal, with its gap in the minority spin. r²SCAN puts the filled 5f levels of neptunium too high and the empty ones too low, which can close a gap, and then makes its magnetic order and spin polarisation unreliable."]}}